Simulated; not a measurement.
{"formula": "ZnAs2", "space_group": "I4_122", "property": "second-order optical susceptibility", "method": {"name": "the symmetry of the structure as r²SCAN relaxed it, within 0.03 Å", "program": "dft", "known_error": "It is exact for that structure, but the relaxation can lose a weak distortion, and can't find one that the starting structure's symmetry forbids."}, "notes": ["It is zero at low frequency, since the point group allows only d₁₄ = −d₂₅, which Kleinman's symmetry forbids there. At higher frequencies d₁₄ needn't be zero."], "values": {"powder_d_pm_per_V": 0.0, "largest_d_with_pump_and_harmonic_polarised_alike_pm_per_V": 0.0}, "structure": {"cell": {"a": 7.655, "c": 4.396}, "sites": [["Zn", "4a", 0, 0, 0], ["As", "8f", 0.4504, 0.25, 0.125]], "relaxed_in": "r²SCAN", "starting_structure": "a calculated one from the Alexandria database"}, "ground_state": {"method": "r²SCAN", "program": "dft", "energy_above_hull_meV_per_atom": 82, "magnetic_order": "none"}, "notes_on_the_results": {"notes": ["The remaining notes are on the crystal's structure and ground state.", "The crystal lies 82 meV per atom above another structure of this formula, a measured one (COD 2106677) in space group P2_1/c.", "At its size, the gap in r²SCAN is typically 20 to 40% too narrow, by our tests, and can be under half the real one."]}}